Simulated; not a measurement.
{"formula": "ScZrFe2", "space_group": "Fm-3m", "property": "altermagnetism and spin splitting", "method": {"name": "r²SCAN", "program": "dft", "known_error": "Its classing of a given order agreed with a second analysis for all 137 antiferromagnets in our tests, so it is as sure as the calculated order and structure."}, "notes": ["The remaining notes are on the crystal's structure and ground state.", "r²SCAN puts the magnetic metals Cr, Fe and Co too low in energy beside many of their compounds, so one that has been made can seem unstable, most of all where that element is among its competing phases.", "r²SCAN can give a metal moments that are too large, or that the real one lacks, and can choose the wrong order."], "values": {"is_altermagnet": false, "largest_spin_moment_within_a_sphere_μB": 2.14}, "structure": {"cell": {"a": 6.401}, "sites": [["Sc", "4a", 0, 0, 0], ["Zr", "4b", 0.5, 0.5, 0.5], ["Fe", "8c", 0.25, 0.25, 0.25]], "relaxed_in": "r²SCAN", "starting_structure": "a calculated one from the Alexandria database"}, "ground_state": {"method": "r²SCAN", "program": "dft", "energy_above_hull_meV_per_atom": 205, "magnetic_order": "antiferromagnetic"}, "notes_on_the_results": {"notes": ["In the calculated order, spins are opposed in 1/3 of the Fe–Fe pairs at 3.20 Å and in 2/3 at 4.53 Å. The real crystal's pattern can be another.", "It isn't an altermagnet, since a translation takes one spin's atoms to the other's, which makes the two spins' bands the same at every k-point. None of the orders that were searched is one."]}}